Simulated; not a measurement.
{"formula": "C11H21N2O5P", "space_group": "P2_1", "property": "spin–orbit splittings at the band edges", "method": {"name": "r²SCAN with spin–orbit coupling", "program": "dft", "known_error": "In our tests on 11 semiconductors with no atom heavier than tellurium, r²SCAN's split-off energies were typically 5% under the measured ones (in Carrier and Wei, arXiv:cond-mat/0403409), while its gaps are usually too narrow, and its spin splittings have had only one test against measurement (Sakano et al., arXiv:1205.3005)."}, "notes": ["The bands, and so the gap, were made self-consistent with spin–orbit coupling, with no atom moved.", "Coordinates of k are in the reciprocal axes of the conventional cell.", "The remaining notes are on the crystal's structure and ground state.", "In a crystal of molecules, the gap in r²SCAN+rVV10 was typically 35 to 45% narrower than by G₀W₀ in our tests."], "values": {"r²SCAN_gap_without_the_coupling_eV": 4.37, "r²SCAN_gap_with_the_coupling_eV": 4.37, "valence_top_at": "near k = (0.46, 0, 0.08)", "conduction_bottom_at": "near k = (0, 0.42, 0)", "valence_spin_splitting_meV": 0, "valence_spin_splitting_coefficient_α_eV_Å": "under 0.05", "conduction_spin_splitting_meV": 0}, "structure": {"cell": {"a": 7.011, "b": 10.585, "c": 9.097, "beta": 97.5}, "sites": [["C", "2a", 0.017, 0, 0.0265], ["C", "2a", 0.0585, 0.119, 0.1156], ["C", "2a", 0.1256, 0.8059, 0.6329], ["C", "2a", 0.1747, 0.4911, 0.0657], ["C", "2a", 0.2359, 0.6948, 0.4147], ["C", "2a", 0.2527, 0.2535, 0.7883], ["C", "2a", 0.2854, 0.7283, 0.5786], ["C", "2a", 0.2887, 0.1164, 0.7552], ["C", "2a", 0.3151, 0.6083, 0.6711], ["C", "2a", 0.4449, 0.8263, 0.0944], ["C", "2a", 0.4702, 0.8063, 0.6042], ["H", "2a", 0.044, 0.6932, 0.9249], ["H", "2a", 0.095, 0.8902, 0.5653], ["H", "2a", 0.1077, 0.6355, 0.3957], ["H", "2a", 0.1633, 0.8322, 0.7495], ["H", "2a", 0.1482, 0.2956, 0.7035], ["H", "2a", 0.2043, 0.1528, 0.1046], ["H", "2a", 0.1879, 0.4041, 0.1302], ["H", "2a", 0.1968, 0.5723, 0.1404], ["H", "2a", 0.1566, 0.063, 0.7606], ["H", "2a", 0.2108, 0.7806, 0.3485], ["H", "2a", 0.2029, 0.2655, 0.8961], ["H", "2a", 0.2901, 0.4956, -0.0045], ["H", "2a", 0.3128, 0.9587, 0.2109], ["H", "2a", 0.3551, 0.6431, 0.3769], ["H", "2a", 0.3277, 0.1048, 0.6438], ["H", "2a", 0.3616, 0.6306, 0.7875], ["H", "2a", 0.4, 0.076, 0.8366], ["H", "2a", 0.4192, 0.546, 0.6296], ["H", "2a", 0.4504, 0.895, 0.543], ["H", "2a", 0.4114, 0.2551, 0.4351], ["H", "2a", 0.5086, 0.8271, 0.7221], ["P", "2a", 0.0576, 0.0991, 0.3126], ["O", "2a", 0.0558, 0.2354, 0.3819], ["O", "2a", 0.1373, 0.5341, 0.6615], ["O", "2a", 0.2255, 0.0244, 0.3777], ["O", "2a", 0.4494, 0.7568, 0.9884], ["O", "2a", 0.4222, 0.3309, 0.7849], ["N", "2a", 0.1353, 0.9081, 0.0197], ["N", "2a", 0.3084, 0.9161, 0.1092]], "relaxed_in": "r²SCAN+rVV10", "starting_structure": "a measured one from the Crystallography Open Database"}, "ground_state": {"method": "r²SCAN+rVV10", "program": "dft", "energy_above_hull_meV_per_atom": 195, "magnetic_order": "none"}, "notes_on_the_results": {"notes": ["Without the coupling, neither edge is a threefold level that lies clear of the other bands, so no split-off energy is given.", "Spins at the valence edge: the band's two branches lie within 1 meV of each other. Near the zone-boundary point k = (0.5, 0, 0) they have no splitting that is linear in k, or one with a coefficient under 0.05 eV Å.", "Spins at the conduction edge: the band's two branches lie within 1 meV of each other. The edge lies 0.049 Å⁻¹ from the zone-boundary point k = (0, 0.5, 0), where time reversal makes them meet, and 1.4 meV lower than the band there. That is more than the splitting, so the edge has been moved by something else, and no linear coefficient describes it.", "The remaining notes are on the crystal's structure and ground state.", "Its volume ends 9% smaller than in the measured structure from which it began. The calculation leaves out thermal and zero-point expansion."]}, "run_times": {"this_property": ["r²SCAN single point, 2 runs (80 atoms): 23 s (20 k-points) and 49 s (60 k-points) on 16 vCPUs (Intel Xeon).", "r²SCAN single point with band energies, 3 runs (80 atoms, 20 k-points): from 35 s (bands at 20 k-points) to 70 s (bands at 49 k-points) on 16 vCPUs (Intel Xeon), summing to 2.8 min.", "r²SCAN+SOC single point with band energies (80 atoms, 20 k-points, with a search for the band edges over many further k-points): 5.2 min on 16 vCPUs (Intel Xeon).", "Together these used 2.5 vCPU-hours."]}}